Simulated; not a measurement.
{"formula": "Cs2Cu2IrO6", "space_group": "R-3m", "property": "electric field gradients and quadrupole couplings", "method": {"name": "r²SCAN+U (U = 3 eV on Cu)", "program": "dft", "known_error": "These runs use the DFT code's usual PAW data, as the ground state did."}, "notes": ["The gradients are for atoms at rest. Vzz is the tensor's principal value of largest size. A coupling is the size of eQVzz/h, for the isotope's tabulated quadrupole moment Q (Stone, IAEA, INDC(NDS)-0833, 2021).", "Spin–orbit coupling is left out, which can move the gradients at and beside Ir. In our tests it moved some heavy elements' by next to nothing, and Bi's in Bi₂Se₃ by over half.", "The gradients are those of the magnetic state, whose order, uneven filling of the orbitals or slight distortion can give a site a gradient or an asymmetry that the structure's symmetry forbids. Where it makes a site's atoms differ, the largest is given. An NQR line leaves out the hyperfine field of that order, which would split it.", "The remaining notes are on the crystal's structure and ground state.", "r²SCAN+U can choose the wrong magnetic order, or give one to a crystal that really has none."], "caution": "Some of these results are doubtful; see the notes after them.", "structure": {"cell": {"a": 5.836, "c": 18.475}, "sites": [["Cs", "6c", 0, 0, 0.2122], ["Cu", "6c", 0, 0, 0.3846], ["Ir", "3a", 0, 0, 0], ["O", "18h", 0.1519, 0.8481, 0.0611]], "relaxed_in": "r²SCAN+U (U = 3 eV on Cu)", "starting_structure": "a calculated one from the Alexandria database"}, "values": {"sites": {"Cs": {"Vzz_1e21_V_per_m2": 2.29, "asymmetry": 0.0, "isotope": "133Cs", "quadrupole_coupling_size_MHz": 0.19, "highest_NQR_line_MHz": 0.041}, "Cu": {"Vzz_1e21_V_per_m2": 4.14, "asymmetry": 0.0, "isotope": "63Cu", "quadrupole_coupling_size_MHz": 22.0, "highest_NQR_line_MHz": 11.0}, "Ir": {"Vzz_1e21_V_per_m2": -17.6, "asymmetry": 0.0, "Vzz_axis": "along c", "isotope": "191Ir", "quadrupole_coupling_size_MHz": 347, "highest_NQR_line_MHz": 174}, "O": {"Vzz_1e21_V_per_m2": 7.1, "asymmetry": 0.17, "isotope": "17O", "quadrupole_coupling_size_MHz": 4.39, "highest_NQR_line_MHz": 1.31}}}, "ground_state": {"method": "r²SCAN+U", "program": "dft", "energy_above_hull_meV_per_atom": 110, "magnetic_order": "antiferromagnetic", "kind_of_order_is_decided_in_this_method": false}, "notes_on_the_results": {"notes": ["The gradient at Ir is less sure than the known error says.", "At Cs, Cu and O, a coarser mesh of k-points may change the gradient by up to a quarter, or by 0.04 × 10²¹ V/m² where it is small.", "The remaining notes are on the crystal's structure and ground state.", "The magnetic order is undecided, since the lowest states are too close to rank with confidence.", "The crystal comes out as a metal with its U, which suits insulators: a U favours moments, and an order of charges or orbitals that would open a gap can be missed.", "Spin–orbit coupling takes the ground state's density of states at the Fermi level from 0.34 to 0.43 per eV per atom."]}, "run_times": {"this_property": ["r²SCAN+U single point with electric field gradients (11 atoms, 11×11×11 k-mesh, spin-polarised): 6.0 min on 4 vCPUs (Intel Xeon).", "r²SCAN+U single point with electric field gradients on a coarser k-mesh as a check (11 atoms, 675 k-points, spin-polarised): 3.9 min on 4 vCPUs (Intel Xeon).", "Together these used 40 vCPU-minutes."]}}